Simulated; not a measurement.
{"material": "amorphous Nb₃₂Ba₉Te₅₉ oxide", "family": "optical oxide films and glasses", "design": {"base": "Te", "second": "Nb", "second_percent": 32, "third": "Ba", "third_percent": 9, "fourth": null, "fourth_percent": 0}, "nominal_atomic_percent": {"Ba": 2.93, "Nb": 10.42, "O": 67.43, "Te": 19.22}, "method": "One cell of this glass, which learned potentials quenched from the melt and DFT then relaxed. One cell's values scatter about the glass's. Springs kept the hot anions from pairing. So fast a quench leaves more disorder than a real glass has, and the composition may really crystallise or unmix. VASP then calculated the cells in r²SCAN+rVV10 at one k-point, without spin. A cell counts as relaxed if no force is over 0.15 eV/Å. A learned potential proposes how the ions follow a strain or a field, and directions in which it slides are pinned. That can leave one cell's modulus a fifth too high. The moduli are Voigt's averages, an upper bound. Neighbours are counted within 1.32 times the cation's usual distance to its three nearest anions, and their means are over the cations. The mean bond length averages each kind of bond's median. The formation energy is from the elements' crystals and molecules, whose runs had their own cutoff and k-meshes, with no correction. The electrons' responses are plain r²SCAN's. The spectrum is of independent electrons on a finer mesh, with the empty bands raised by HSE06's shift. Tauc's line is fitted where α is 30,000 to 200,000 per cm, and no gap is given where it ends well below the cells' lowest transitions. The index is at 633 nm, from ε∞ in a finite field, with that spectrum's dispersion.", "check_against_measurements": {"summary": "Against measurements on dense films and bulk glasses of oxides and oxynitrides, this method's mean error, and its root-mean-square error in a change, were: density 1% low and 5% (45 cases); Young's modulus 18% low and 21% (29 cases); index 1% high and 3% (34 cases); dielectric constant κ 3% low and 37% (76 cases); Tauc gap 13% low and 23% (31 cases, and 1 with no value). Over amorphous materials of all sorts, they were 1% high and 2% for 50 bond lengths, and 1% high and 13% for 53 coordination numbers. No formation energy or thermal conductivity was compared.", "properties": {"density": {"bar": "met", "least_change_taken_as_resolved": "12%"}, "Young's modulus": {"bar": "missed, with an error in a change of 21% (23% among films), against a bar of 11% and 64% for predicting no change", "least_change_taken_as_resolved": "26%"}, "refractive index": {"bar": "missed, with an error in a change of 4.1% among films, against a bar of 3.5% and 19% for predicting no change", "least_change_taken_as_resolved": "7%"}, "dielectric constant κ": {"bar": "missed, with an error in a change of 37% (45% among films), against a bar of 15% and 90% for predicting no change", "least_change_taken_as_resolved": "57%"}, "Tauc gap": {"bar": "missed, with an error in a change of 23%, against a bar of 9% and 39% for predicting no change", "least_change_taken_as_resolved": "26%"}, "mean bond length": {"bar": "missed, with an error in a change of 2.7% among films, against a bar of 2% and 22% for predicting no change", "least_change_taken_as_resolved": "4%"}, "mean coordination number": {"bar": "missed, with an error in a change of 13% (15% among films), against a bar of 10% and 69% for predicting no change", "least_change_taken_as_resolved": "17%"}}}, "atoms_in_the_cell": {"Ba": 3, "Nb": 10, "O": 66, "Te": 19}, "density_g_per_cm3": 5.124, "youngs_modulus_gpa": 42.374, "mean_coordination": 4.875, "mean_bond_length_angstrom": 2.1, "formation_energy_ev_per_atom": -1.876, "static_dielectric_constant": 22.544, "refractive_index": 2.12, "tauc_gap_ev": 3.535, "bulk_modulus_gpa": 33.94, "shear_modulus_gpa": 16.4, "electronic_dielectric_constant": 4.244, "hse06_gap_between_levels_at_gamma_ev": 3.695, "failures": [], "structure_from_the_learned_potential": {"cubic_cell_side_angstrom": 11.537, "positions_angstrom": {"Ba": [[9.393, 3.089, 3.559], [1.564, 4.82, 6.274], [4.419, 11.046, 8.132]], "Nb": [[7.141, 9.873, 10.415], [9.691, 6.817, 6.301], [7.593, 6.211, 3.951], [6.12, 6.694, 1.076], [0.417, 3.002, 0.643], [11.44, 5.185, 9.429], [3.091, 3.83, 3.039], [8.146, 1.72, 8.0], [4.189, 9.919, 2.729], [9.38, 5.564, 0.776]], "O": [[8.086, 10.245, 0.682], [2.134, 2.829, 4.592], [5.594, 4.991, 8.545], [8.28, 7.752, 4.86], [11.463, 3.761, 8.219], [2.398, 7.299, 4.767], [1.962, 1.823, 0.195], [2.643, 9.073, 9.25], [10.973, 11.267, 10.436], [4.664, 8.159, 1.776], [0.47, 7.497, 2.906], [0.927, 4.282, 10.828], [3.994, 3.137, 1.642], [1.19, 6.607, 9.397], [2.953, 9.384, 6.467], [1.391, 2.047, 6.899], [10.387, 1.244, 8.025], [7.347, 7.829, 2.33], [1.651, 0.797, 3.035], [6.197, 10.391, 2.651], [11.075, 10.389, 3.272], [4.572, 6.419, 0.03], [11.258, 7.314, 5.43], [7.56, 5.989, 0.117], [2.857, 4.086, 8.372], [3.509, 1.428, 9.627], [4.184, 0.248, 3.279], [6.038, 5.731, 2.605], [2.097, 7.956, 0.643], [8.43, 0.026, 9.22], [8.638, 0.434, 3.621], [7.937, 3.656, 7.556], [10.978, 1.436, 1.647], [10.549, 2.494, 10.85], [2.754, 5.717, 2.443], [3.882, 4.923, 4.599], [8.019, 2.594, 9.835], [4.528, 3.473, 10.704], [10.767, 4.313, 1.377], [10.381, 7.01, 0.816], [1.339, 11.312, 8.489], [6.675, 9.428, 8.457], [10.672, 6.115, 7.754], [1.415, 3.518, 2.235], [2.321, 9.557, 3.14], [4.855, 2.742, 4.081], [4.159, 0.829, 5.951], [6.5, 1.208, 7.739], [8.673, 1.524, 6.067], [5.962, 11.199, 10.432], [7.59, 10.568, 5.902], [6.201, 8.469, 11.25], [3.678, 10.244, 0.867], [11.12, 1.419, 4.857], [9.858, 5.234, 10.347], [6.125, 6.176, 5.281], [4.656, 8.996, 4.352], [9.149, 8.637, 7.08], [0.139, 9.021, 9.623], [8.771, 5.538, 2.617], [7.852, 6.447, 7.513], [2.891, 6.878, 7.419], [7.097, 4.118, 4.265], [8.386, 3.301, 0.965], [9.115, 5.435, 5.194], [8.982, 9.182, 9.953]], "Te": [[7.925, 9.7, 2.47], [5.375, 0.96, 4.582], [9.991, 10.392, 8.948], [3.889, 1.797, 11.514], [3.926, 7.9, 5.843], [1.271, 6.473, 1.483], [9.428, 11.527, 5.231], [1.031, 8.652, 4.343], [4.431, 3.252, 8.745], [0.461, 11.358, 1.974], [1.274, 10.444, 10.182], [8.809, 1.874, 11.407], [7.286, 8.85, 6.69], [5.564, 4.304, 5.36], [3.964, 8.396, 11.507], [1.499, 8.026, 8.098], [0.538, 1.844, 8.585], [7.498, 5.092, 8.762], [1.461, 1.097, 5.066]]}}, "structure_relaxed_by_dft": {"cubic_cell_side_angstrom": 11.604, "positions_angstrom": {"Ba": [[9.446, 3.109, 3.558], [1.62, 4.818, 6.332], [4.464, 11.114, 8.169]], "Nb": [[7.167, 9.911, 10.484], [9.728, 6.846, 6.339], [7.645, 6.224, 3.971], [6.159, 6.743, 1.087], [0.411, 3.042, 0.632], [11.487, 5.244, 9.472], [3.104, 3.846, 3.048], [8.237, 1.748, 8.065], [4.18, 9.963, 2.78], [9.423, 5.579, 0.764]], "O": [[8.065, 10.294, 0.703], [2.126, 2.838, 4.594], [5.667, 4.968, 8.599], [8.291, 7.771, 4.911], [11.585, 3.802, 8.283], [2.339, 7.348, 4.861], [1.981, 1.879, 0.184], [2.636, 9.144, 9.283], [11.047, 11.346, 10.464], [4.705, 8.225, 1.79], [0.493, 7.529, 2.92], [0.897, 4.32, 10.877], [3.989, 3.162, 1.633], [1.177, 6.671, 9.433], [3.075, 9.397, 6.53], [1.354, 2.073, 6.907], [10.46, 1.298, 8.08], [7.374, 7.9, 2.34], [1.624, 0.778, 3.053], [6.201, 10.456, 2.688], [11.091, 10.492, 3.256], [4.59, 6.474, 0.074], [11.279, 7.363, 5.445], [7.607, 6.027, 0.133], [2.961, 4.057, 8.377], [3.55, 1.446, 9.697], [4.167, 0.221, 3.379], [6.089, 5.769, 2.619], [2.138, 7.937, 0.663], [8.511, 0.078, 9.315], [8.684, 0.477, 3.66], [8.015, 3.683, 7.622], [11.044, 1.465, 1.653], [10.6, 2.496, 10.914], [2.758, 5.749, 2.481], [3.905, 4.943, 4.631], [8.063, 2.636, 9.908], [4.537, 3.488, 10.768], [10.838, 4.337, 1.391], [10.443, 7.017, 0.795], [1.341, 11.405, 8.518], [6.777, 9.515, 8.486], [10.713, 6.141, 7.798], [1.434, 3.54, 2.23], [2.329, 9.566, 3.209], [4.869, 2.759, 4.07], [4.263, 0.894, 6.01], [6.591, 1.22, 7.812], [8.729, 1.512, 6.115], [5.971, 11.223, 10.476], [7.664, 10.588, 5.901], [6.227, 8.492, 11.283], [3.666, 10.268, 0.932], [11.191, 1.438, 4.867], [9.903, 5.234, 10.399], [6.168, 6.175, 5.299], [4.679, 8.979, 4.367], [9.178, 8.656, 7.122], [0.135, 9.112, 9.628], [8.822, 5.58, 2.621], [7.891, 6.443, 7.54], [2.926, 6.916, 7.498], [7.126, 4.127, 4.27], [8.462, 3.361, 0.941], [9.163, 5.462, 5.203], [9.049, 9.284, 10.054]], "Te": [[7.916, 9.761, 2.488], [5.403, 0.991, 4.586], [10.032, 10.477, 9.023], [3.895, 1.825, 11.58], [3.938, 7.892, 5.842], [1.286, 6.483, 1.511], [9.477, 0.011, 5.25], [0.999, 8.678, 4.362], [4.519, 3.241, 8.818], [0.427, 11.447, 1.973], [1.273, 10.514, 10.195], [8.859, 1.919, 11.464], [7.334, 8.903, 6.723], [5.594, 4.326, 5.364], [3.976, 8.432, 0.006], [1.543, 8.064, 8.139], [0.551, 1.872, 8.608], [7.562, 5.115, 8.813], [1.453, 1.122, 5.069]]}}, "run_times": ["melt and quench on the learned potential PET-MAD-S 1.6 (with VASP's single points, to correct its pressure), 6 runs (98 to 103 atoms): 8,174 to 10,155 s each on 4 vCPUs (AMD EPYC).", "r²SCAN+rVV10 relaxation in VASP, 6 runs (98 to 103 atoms): 606 to 3,786 s each on 16 vCPUs (AMD EPYC).", "r²SCAN response to a field in VASP, 4 runs (98 atoms): 2,511 to 5,265 s each on 16 vCPUs (AMD EPYC).", "r²SCAN+rVV10 force constants in VASP, 4 runs (98 atoms): 573 to 844 s each on 16 vCPUs (Intel Xeon).", "r²SCAN+rVV10 elastic constants in VASP, 6 runs (98 to 103 atoms): 753 to 2,414 s each on 16 vCPUs (AMD EPYC).", "HSE06 levels in VASP, 4 runs (98 atoms): 251 to 504 s each on 16 vCPUs (AMD EPYC, Intel Xeon).", "r²SCAN optical spectrum in VASP, 4 runs (98 atoms): 707 to 1,975 s each on 16 vCPUs (AMD EPYC)."]}